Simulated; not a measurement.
{"formula": "Cd2(SO4)(OH)2", "space_group": "C2/c", "property": "electric field gradients and quadrupole couplings", "method": {"name": "r²SCAN", "program": "dft", "known_error": "In our tests on 74 crystals, 83 quadrupole couplings of various elements lay typically 10% from the measured ones, and within 25% four times in five, though small ones can be far off."}, "notes": ["The gradients are for atoms at rest. Vzz is the tensor's principal value of largest size. A coupling is the size of eQVzz/h, for the isotope's tabulated quadrupole moment Q (Stone, IAEA, INDC(NDS)-0833, 2021). A site's number counts its element's sites in the structure's order.", "Our tests had no ²H. Where water or a CH₃, NH₃ or NH₄ group turns, a measured coupling is an average, and can be far smaller.", "The remaining notes are on the crystal's structure and ground state.", "The gap in r²SCAN is typically 20 to 30% too narrow, by our tests."], "structure": {"cell": {"a": 11.602, "b": 7.753, "c": 6.485, "beta": 116.74}, "sites": [["Cd", "8f", 0.2487, 0.0974, 0.1866], ["H", "8f", 0.0904, 0.1398, 0.6931], ["S", "4e", 0, 0.3132, 0.25], ["O", "8f", 0.0417, 0.2056, 0.108], ["O", "8f", 0.1093, 0.4248, 0.4058], ["O", "8f", 0.1816, 0.1335, 0.7995]], "relaxed_in": "r²SCAN", "starting_structure": "a calculated one from the Materials Project"}, "values": {"sites": {"Cd": {"Vzz_1e21_V_per_m2": -12.3, "asymmetry": 0.41}, "H": {"Vzz_1e21_V_per_m2": 3.98, "asymmetry": 0.03, "isotope": "2H", "quadrupole_coupling_size_MHz": 0.275, "highest_NQR_line_MHz": 0.209}, "S": {"Vzz_1e21_V_per_m2": -0.91, "asymmetry": 0.71, "isotope": "33S", "quadrupole_coupling_size_MHz": 1.52, "highest_NQR_line_MHz": 0.822}, "O1": {"Vzz_1e21_V_per_m2": 13.8, "asymmetry": 0.2, "Vzz_axis": "towards a neighbouring S", "isotope": "17O", "quadrupole_coupling_size_MHz": 8.53, "highest_NQR_line_MHz": 2.54}, "O2": {"Vzz_1e21_V_per_m2": 14.0, "asymmetry": 0.24, "Vzz_axis": "towards a neighbouring S", "isotope": "17O", "quadrupole_coupling_size_MHz": 8.64, "highest_NQR_line_MHz": 2.56}, "O3": {"Vzz_1e21_V_per_m2": 9.05, "asymmetry": 0.42, "Vzz_axis": "towards a neighbouring H", "isotope": "17O", "quadrupole_coupling_size_MHz": 5.6, "highest_NQR_line_MHz": 1.63}}}, "ground_state": {"method": "r²SCAN", "program": "dft", "energy_above_hull_meV_per_atom": 0, "magnetic_order": "none"}, "notes_on_the_results": {"notes": ["By Löwdin's projections, O1's p orbital along the axis of Vzz holds 1.46 electrons, and the two across it 1.80 each on average; O2's p orbital along the axis of Vzz holds 1.47 electrons, and the two across it 1.82 each on average; O3's p orbital along the axis of Vzz holds 1.56 electrons, and the two across it 1.85 each on average. These counts move charge from anions to cations, so they compare only between sites with like neighbours, and to about 0.03 electron. In our tests such counts followed large changes of a gradient, but not always those of about 10%."]}, "run_times": {"this_property": ["r²SCAN single point with electric field gradients (22 atoms, 150 k-points): 14 s on 16 vCPUs (AMD EPYC).", "r²SCAN single point (22 atoms, 150 k-points): 11 s on 16 vCPUs (AMD EPYC).", "Together these used 6.7 vCPU-minutes."]}}